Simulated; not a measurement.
{"material": "amorphous Sn₇₃Ge₁₅Zn₁₂ oxide", "family": "amorphous oxide semiconductors", "design": {"base": "Sn", "second": "Zn", "second_percent": 12, "third": "Ge", "third_percent": 15, "fourth": null, "fourth_percent": 0}, "nominal_atomic_percent": {"Ge": 5.21, "O": 65.28, "Sn": 25.35, "Zn": 4.17}, "method": "The learned potential PET-MAD-S 1.6 cooled 6 melts of about 99 atoms (starting temperature 3300 to 3700 K) at 72 to 81 K/ps, with its pressure corrected to DFT's, to 45% of their starting temperature, and then to 300 K in a few ps. r²SCAN+rVV10 then relaxed each glass's atoms and volume at 0 K. Springs kept the hot anions from pairing. So fast a quench leaves more disorder than a real glass has, and the composition may really crystallise or unmix. VASP then calculated the cells in r²SCAN+rVV10 at one k-point, without spin. A cell counts as relaxed if no force is over 0.15 eV/Å. A learned potential proposes how the ions follow a strain or a field, and directions in which it slides are pinned. That can leave one cell's modulus a fifth too high. The moduli are Voigt's averages, an upper bound. Neighbours are counted within 1.32 times the cation's usual distance to its three nearest anions, and their means are over the cations. The mean bond length averages each kind of bond's median. The formation energy is from the elements' crystals and molecules, whose runs had their own cutoff and k-meshes, with no correction. The electrons' responses are plain r²SCAN's. ε∞ is from our DFT code, by perturbation theory on a 3×3×3 mesh, with the cells as VASP had relaxed them. The ions' part of κ is VASP's, with Born charges from a finite field at one k-point. The spectrum is VASP's, of independent electrons on a 3×3×3 mesh, with the empty bands raised by HSE06's shift. Tauc's line is fitted where α is 30,000 to 200,000 per cm, and no gap is given where it ends well below the cells' lowest transitions. The index is at 633 nm, from our DFT code's ε∞, with that spectrum's dispersion.", "check_against_measurements": {"summary": "Against measurements on dense films and bulk glasses of oxides and oxynitrides, this method's mean error, and its root-mean-square error in a change, were: density 1% low and 5% (45 cases); Young's modulus 18% low and 21% (29 cases); index 1% high and 3% (34 cases); dielectric constant κ 3% low and 37% (76 cases); Tauc gap 13% low and 23% (31 cases, and 1 with no value). Over amorphous materials of all sorts, they were 1% high and 2% for 50 bond lengths, and 1% high and 13% for 53 coordination numbers. No formation energy or thermal conductivity was compared. Those cases had ε∞ from VASP's finite field at one k-point, so the index and κ with our DFT code's ε∞ haven't been compared with measurements.", "properties": {"density": {"bar": "met", "least_change_taken_as_resolved": "12%"}, "Young's modulus": {"bar": "missed, with an error in a change of 21% (23% among films), against a bar of 11% and 64% for predicting no change", "least_change_taken_as_resolved": "26%"}, "refractive index": {"bar": "missed, with an error in a change of 4.1% among films, against a bar of 3.5% and 19% for predicting no change", "least_change_taken_as_resolved": "7%"}, "dielectric constant κ": {"bar": "missed, with an error in a change of 37% (45% among films), against a bar of 15% and 90% for predicting no change", "least_change_taken_as_resolved": "57%"}, "mean bond length": {"bar": "missed, with an error in a change of 2.7% among films, against a bar of 2% and 22% for predicting no change", "least_change_taken_as_resolved": "4%"}, "mean coordination number": {"bar": "missed, with an error in a change of 13% (15% among films), against a bar of 10% and 69% for predicting no change", "least_change_taken_as_resolved": "17%"}}}, "density_g_per_cm3": {"mean": 6.157, "standard_error": 0.066, "cells": 6}, "youngs_modulus_gpa": {"mean": 111.408, "standard_error": 3.229, "cells": 5}, "refractive_index": {"mean": 2.089, "standard_error": 0.013, "cells": 4}, "static_dielectric_constant": {"mean": 15.201, "standard_error": 0.723, "cells": 4}, "tauc_gap_ev": {"mean": 2.344, "standard_error": 0.063, "cells": 4}, "mean_coordination": {"mean": 5.471, "standard_error": 0.042, "cells": 6}, "mean_bond_length_angstrom": {"mean": 2.023, "standard_error": 0.002, "cells": 6}, "formation_energy_ev_per_atom": {"mean": -1.712, "standard_error": 0.004, "cells": 6}, "reuss_lower_bound_on_youngs_modulus_gpa": 99.456, "neighbours": {"Ge": {"O": {"number": 4.516, "median_distance_angstrom": 1.793}}, "O": {"Ge": {"number": 0.362, "median_distance_angstrom": 1.793}, "Sn": {"number": 2.258, "median_distance_angstrom": 2.064}, "Zn": {"number": 0.292, "median_distance_angstrom": 1.998}}, "Sn": {"O": {"number": 5.827, "median_distance_angstrom": 2.064}}, "Zn": {"O": {"number": 4.52, "median_distance_angstrom": 1.998}}}, "spectrum": {"note": "Near and below the gap it includes the defect states that so fast a quench leaves.", "photon_energy_ev": [1.3, 1.8, 2.3, 2.8, 3.3, 3.8, 4.3, 4.8, 5.3], "epsilon_2": [0.0, 0.0, 0.058, 0.183, 0.381, 0.712, 0.975, 1.246, 1.442]}, "notes_on_the_results": {"remarks": ["Cell 1 gave no elastic constants. They came out unstable, which this method's noise can cause.", "HSE06's highest filled and lowest empty levels at Γ, which may be a defect's, lie 2.23, 2.23, 2.18, 2.26 eV apart in the cells. It puts the six levels on each side of the gap 1.16 eV further apart, on average, than r²SCAN does.", "Tauc's line is fitted to the cells' mean r²SCAN spectrum of independent electrons, raised by that much, where α is 30,000 to 200,000 cm⁻¹. α first reaches 10,000 cm⁻¹ at 2.75 eV and 100,000 cm⁻¹ at 4.35 eV.", "The cells' own indices are 2.126, 2.079, 2.078, 2.072, and those cells' mean density is 6.146 g/cm³."]}, "run_times": ["r²SCAN response to a field in our DFT code, 4 runs (98 to 101 atoms): 27 to 34 s each on one H100."]}